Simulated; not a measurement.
{"formula": "La8PdAs3Te4", "space_group": "R-3m", "property": "magnetic ground state among collinear orders", "method": {"name": "r²SCAN+rVV10", "program": "dft", "known_error": "On metals with no moment on V to Ni or in an f shell in our tests, it told rightly whether a magnet has a net moment or is an antiferromagnet in 4 of 7, gave moments to 7 of 18 that have no magnetic order, and made weak magnets' moments several times too large. Its competing phases and elements may have used any of our builds. Put on one zero, their energies agreed within 0.13 meV per atom in nine of ten, but about one magnetic run in fifty ended in another state."}, "notes": ["The moments are spins alone, and a site's is that within a sphere whose radius is about 0.4 of its atom's shortest bond.", "A label such as La2 counts that element's sites, in the structure's order.", "The values with spin–orbit coupling rest on a further run, with no atom moved and the spins started along c. All the others leave it out."], "caution": "Some of these results are doubtful; see the notes after them.", "values": {"magnetic_order": "ferromagnetic", "kind_of_order_is_decided_in_this_method": false, "net_moment_μB_per_formula_unit": 1.77, "magnetisation_T": 0.041, "site_moments_μB": {"La2": 0.09, "Pd": 0.04}, "spin_polarisation_at_fermi_level_percent": -15, "with_spin_orbit": {"net_spin_moment_μB_per_formula_unit": 1.63}, "without_it_on_the_same_k_points": {"net_spin_moment_μB_per_formula_unit": 1.64}, "list_of_orders": [{"order": "parallel spins", "energy_meV_per_magnetic_atom": 0}, {"order": "no moments", "energy_meV_per_magnetic_atom": 5.2}]}, "structure": {"cell": {"a": 8.87, "c": 22.16}, "sites": [["La", "6c", 0, 0, 0.2585], ["La", "18h", 0.1677, 0.8323, 0.5922], ["Pd", "3a", 0, 0, 0], ["As", "9e", 0.5, 0, 0], ["Te", "3b", 0, 0, 0.5], ["Te", "9d", 0.5, 0, 0.5]], "relaxed_in": "r²SCAN+rVV10", "starting_structure": "a calculated one from the Alexandria database"}, "ground_state": {"method": "r²SCAN+rVV10", "program": "dft", "energy_above_hull_meV_per_atom": 40}, "notes_on_the_results": {"notes": ["By their coarse meshes of k-points, the list's energies can be several meV off.", "The polarisation is averaged over about 0.1 eV, and is negative since it favours the minority spin.", "The magnetic order is undecided, since the lowest states are too close to rank with confidence. One of them has no moments, and the values are for another. The pairs that Te bridges at over 140° are La–Te–La at 6.54 Å (180°) and 6.58 Å (180°). DFT often gives a metal weak moments that the real one lacks, so this one's may not be real.", "No state is clearly lower than this one, of those found from seven collinear starts. The list's distances and energies, per magnetic atom, are from rougher runs with fewer k-points, on the structure relaxed from parallel spins. With the two compared states relaxed and with the full k-points, the best other state lies 1.6 meV per magnetic atom higher. One rougher run, whose opposed spins are slight within the atomic spheres, ended 2.0 meV per magnetic atom above parallel spins, and isn't counted among the other states. The atoms that count as magnetic here are 3/4 of the La."]}}